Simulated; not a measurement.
{"formula": "AgI", "space_group": "P6_3mc", "property": "the gap in a hybrid made for molecules, with unscreened exchange at long range", "method": {"name": "a long-range corrected hybrid, starting from the crystal as relaxed in r²SCAN+rVV10", "program": "dft", "settings": {"hybrid": "LC-wPBE"}, "run_in": "LC-ωPBE", "as_run": ["The DFT code calculated the crystal as relaxed in r²SCAN+rVV10, with no atom moved, in LC-ωPBE, which has no exact exchange at short range and 100% at long range, on PBE."], "in_general": "CAM-B3LYP (Yanai et al., 2004) and LC-ωPBE (Vydrov and Scuseria, 2006) lack a crystal's screening. Spin–orbit coupling and zero-point motion are left out. Allowing for those, in our tests CAM-B3LYP's gaps were 1 to 3 eV too wide in semiconductors and main-group oxides, and LC-ωPBE's 4 to 5, reaching 5 and 7 with partly filled d shells. CAM-B3LYP was within about 1 eV in alkali halides and alkaline-earth fluorides. The DFT code gives the levels and the moments. Our own scripts find the band edges, taking levels between the k-mesh's points from a like hybrid of shorter range.", "caveats": ["Spin–orbit coupling, which is left out, may narrow this gap. In our tests on 207 iodides, pooled over methods from PBE and r²SCAN to hybrids and G₀W₀, it took 0.2 eV off the gap in the median, and up to 0.5."]}, "notes": ["The DFT code calculated the crystal as relaxed in r²SCAN+rVV10, with no atom moved, in LC-ωPBE, which has no exact exchange at short range and 100% at long range, on PBE."], "values": {"band_gap_by_LC-ωPBE_in_eV": 7.26}, "structure": {"cell": {"a": 4.605, "c": 7.538}, "sites": [["Ag", "2b", "1/3", "2/3", 0], ["I", "2b", "1/3", "2/3", 0.3742]], "relaxed_in": "r²SCAN+rVV10", "starting_structure": "a measured one from the Crystallography Open Database"}, "notes_on_the_results": {"notes": ["Band gap (LC-ωPBE): 7.26 eV, direct, at Γ. Spin–orbit coupling, which is left out, may narrow this gap. In our tests on 207 iodides, pooled over methods from PBE and r²SCAN to hybrids and G₀W₀, it took 0.2 eV off the gap in the median, and up to 0.5. r²SCAN+rVV10's own gap is 1.79 eV, and direct."]}, "run_times": {"this_calculation": ["LC-ωPBE single point (4 atoms, 75 k-points): 14 s on 16 vCPUs (AMD EPYC).", "The DFT code, double-range-separated hybrid single point with band energies (4 atoms, 75 k-points, bands at 1 k-point): 12 s on 16 vCPUs (AMD EPYC).", "Together these used 6.9 vCPU-minutes."]}}